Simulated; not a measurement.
{"formula": "K2PbSnO4", "space_group": "Pmn2_1", "property": "band gap", "method": {"name": "HSE06, without phonons or spin–orbit coupling, but for the values that name the coupling", "program": "dft", "known_error": "In our tests on 56 compounds of Tl, Pb or Bi, HSE06 without spin–orbit coupling missed the measured gap by 0.5 eV on average, and was usually too wide."}, "notes": ["The change that spin–orbit coupling makes to the gap is from HSE06 made self-consistent with it.", "In our tests on 16 gaps under 4 eV, HSE06 with the coupling was 0.2 eV narrower than measured on average, and it can be 1 eV narrower in an ionic crystal.", "Coordinates of k are in the reciprocal axes of the conventional cell."], "structure": {"cell": {"a": 8.324, "b": 6.84, "c": 5.642}, "sites": [["K", "4b", 0.242, 0.1762, 0], ["Pb", "2a", 0, 0.7102, 0.0055], ["Sn", "2a", 0, 0.3564, 0.53], ["O", "2a", 0, 0.4116, 0.8782], ["O", "2a", 0, 0.6185, 0.3809], ["O", "4b", 0.2, 0.2136, 0.4779]], "relaxed_in": "r²SCAN", "starting_structure": "a calculated one from the Alexandria database"}, "values": {"band_gap_eV": 3.7, "gap_type": "indirect, but nearly direct", "valence_top_at": "zone-boundary point k = (0.5, 0.5, 0.5)", "conduction_bottom_at": "zone-boundary point k = (0.5, 0.5, 0)", "least_direct_gap_eV": 3.73, "least_direct_gap_at": "zone-boundary point k = (0.5, 0.5, 0)", "band_gap_with_spin_orbit_eV": 3.55, "gap_type_with_spin_orbit": "indirect", "least_direct_gap_with_spin_orbit_eV": 3.58}, "ground_state": {"method": "r²SCAN", "program": "dft", "energy_above_hull_meV_per_atom": 70, "band_gap_eV": 3.0, "band_gap_with_spin_orbit_eV": 2.86, "magnetic_order": "none"}, "run_times": {"this_property": ["HSE06 single point with band energies, 2 runs (16 atoms): 18 s (12 k-points, bands at 4 k-points) and 25 s (24 k-points, bands at 6 k-points) on 16 vCPUs (Intel Xeon).", "HSE06+SOC single point with band energies (16 atoms, 12 k-points, bands at 4 k-points): 1.9 min on 16 vCPUs (Intel Xeon).", "Together these used 42 vCPU-minutes."]}}